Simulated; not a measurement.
{"title": "Pt dissolved in TiSi", "series": ["Guests in TiSi, between the sites", "Guests in TiSi, on the Si site", "Guests in TiSi, on the Ti site", "Pt in silicides, between the sites", "Pt in silicides, on a metal's site", "Pt in silicides, on a non-metal's site"], "method": "Plane-wave PAW DFT in our DFT code, in a neutral periodic cell of the ideal crystal, of fixed size, at 0 K, with no zero-point energy or spin–orbit coupling. The learned potential PET-MAD-S 1.6 proposed starting structures, and gives none of the values. r²SCAN relaxed them with quicker settings: a 2×2×2 k-mesh, a smearing of 0.2 eV, coarser grids, larger cores for a host's late metals, and plane waves that fade out around 390 eV. r²SCAN's energies are single points at those structures, on a 6×6×5 mesh (interpolated from a coarser one) with that cutoff at 570 eV and a search for lower electronic and magnetic states, and are extrapolated from a smearing of 0.1 eV to none. PBEsol, RPBE and optB86b-vdW gave single points on the coarse mesh, with spin only where r²SCAN has moments and with those structures stretched to each one's own lattice, and take r²SCAN's correction for the mesh.", "definitions": "A solution energy is that of putting one guest atom in the crystal, and is positive where that costs energy. The guest comes from face-centred cubic Pt. A removed host atom goes to a reservoir at either of two limits. Each is where the host meets that pure element (hexagonal close-packed Ti; diamond-cubic Si) or, if that comes first, where the other element's vacancies cost nothing. Each method has its own limits, which are named as in r²SCAN. These are outer bounds, which ignore antisites, the host's other compounds and any that the guest would form. A relaxation volume is by how much the defect would swell the crystal at a fixed shape (which the bulk modulus also assumes), from the cell's pressure. The strain energy is roughly what that swelling would take off the solution energy, and hasn't been taken off. A route's highest saddle includes the making of any vacancy, and so is its activation energy in equilibrium, along its easiest direction. Routes and sites that aren't listed aren't compared, and may be lower.", "known_errors": "These solution energies haven't been checked against measurements. Interstitials' barriers in compounds haven't been checked against measurements. In compounds, activation energies were on average 51% off the measured ones, and 9 of 10 were too high. That misses our mark for the values. In tests, a final mesh 1.6 times as dense moved 9 solution energies by 0.03 eV on average (0.9% of their size, and 0.06 eV at most). Cells of twice the size moved 15 solution energies by 0.05 eV on average (1.4% of their size, and 0.19 eV at most). VASP in our DFT code's place moved 9 solution energies by 0.01 eV on average (0.3% of their size, and 0.03 eV at most).", "doubts": ["Some of these results are doubtful; see the notes after them."], "host": {"name": "TiSi", "structure": "FeB type", "space_group": "Pnma (62)", "r²SCAN lattice constants, Å": [6.507, 3.631, 4.99], "r²SCAN bulk modulus, GPa": 155, "supercell": "96 sites, at least 11.91 Å from their images", "formation energy, eV per atom": {"r²SCAN": -0.8, "PBEsol": -0.85, "RPBE": -0.74, "optB86b-vdW": -0.77}, "r²SCAN mean Bader charges, e": {"Ti": 1.26, "Si": -1.26}, "r²SCAN chemical potentials, in eV from the pure elements'": {"Ti-rich": {"Ti": 0.0, "Si": -1.61}, "Si-rich": {"Ti": -1.61, "Si": 0.0}}}, "sites": {"on the Ti site": {"solution energy, eV": {"against pure Ti": {"r²SCAN": 2.0, "PBEsol": 1.89, "RPBE": 1.78, "optB86b-vdW": 1.9}, "Ti-rich": {"r²SCAN": 2.0, "PBEsol": 1.89, "RPBE": 1.78, "optB86b-vdW": 1.9}, "Si-rich": {"r²SCAN": 0.39, "PBEsol": 0.18, "RPBE": 0.3, "optB86b-vdW": 0.35}}, "agreement": "r²SCAN, PBEsol, RPBE and optB86b-vdW put its value against pure Ti from 1.78 to 2.00 eV, a spread of 11% of r²SCAN's value.", "in r²SCAN": {"guest's nearest atoms' distances, Å": {"Si": [2.48, 2.56, 2.56, 2.58, 2.59, 2.78, 2.82], "Ti": [3.14, 3.15, 3.19, 3.2]}, "guest's Bader charge, e": -1.06, "guest's Bader volume, Å³": 20.8, "guest's moment, μB": 0.0, "relaxation volume, Å³": 0.2, "those distances in the perfect crystal, Å": {"Si": [2.56, 2.57, 2.57, 2.57, 2.57, 2.72, 2.76], "Ti": [3.19, 3.19, 3.23, 3.23, 3.23, 3.23]}, "guest's distance from the site, Å": 0.1, "largest move of a host atom, Å": 0.04, "strain energy of the fixed cell, eV": 0.0, "atoms around the guest (x y z from it, Å)": "Si -0.82 0.01 -2.34; Si -1.35 -1.80 1.20; Si -1.35 1.82 1.20; Si 1.83 -1.81 0.16; Si 1.83 1.82 0.16; Si 2.46 0.01 -1.30; Si -0.80 0.01 2.70; Ti -2.27 -1.81 -1.20; Ti -2.27 1.83 -1.20; Ti 1.01 -1.83 -2.41; Ti 1.01 1.84 -2.41; Ti 1.00 -1.81 2.59; Ti 1.00 1.83 2.59; Ti -3.23 0.01 1.31"}}, "on the Si site": {"solution energy, eV": {"against pure Si": {"r²SCAN": 0.38, "PBEsol": 0.67, "RPBE": 0.34, "optB86b-vdW": 0.48}, "Ti-rich": {"r²SCAN": -1.23, "PBEsol": -1.04, "RPBE": -1.14, "optB86b-vdW": -1.07}, "Si-rich": {"r²SCAN": 0.38, "PBEsol": 0.67, "RPBE": 0.34, "optB86b-vdW": 0.48}}, "agreement": "r²SCAN, PBEsol, RPBE and optB86b-vdW put its value against pure Si from 0.34 to 0.67 eV, a spread of 87% of r²SCAN's value.", "in r²SCAN": {"guest's nearest atoms' distances, Å": {"Si": [2.38, 2.38], "Ti": [2.61, 2.61, 2.61, 2.66, 2.66, 2.76, 2.78]}, "guest's Bader charge, e": -2.28, "guest's Bader volume, Å³": 23.8, "guest's moment, μB": 0.0, "relaxation volume, Å³": 7.2, "those distances in the perfect crystal, Å": {"Si": [2.39, 2.39], "Ti": [2.56, 2.57, 2.57, 2.57, 2.57, 2.72, 2.76]}, "guest's distance from the site, Å": 0.06, "largest move of a host atom, Å": 0.07, "strain energy of the fixed cell, eV": 0.02, "atoms around the guest (x y z from it, Å)": "Si -0.51 -1.83 1.44; Si -0.51 1.83 1.44; Ti 0.93 0.00 -2.43; Ti -1.39 -1.87 -1.17; Ti -1.39 1.88 -1.17; Ti 1.91 -1.85 0.08; Ti 1.91 1.85 0.08; Ti -2.39 0.00 1.38; Ti 0.92 0.00 2.63; Si -3.17 0.00 -1.07; Si 3.31 0.00 -1.05"}}, "added, as an interstitial": {"solution energy, eV": {"r²SCAN": 2.93, "PBEsol": 2.92, "RPBE": 2.67, "optB86b-vdW": 2.9}, "agreement": "r²SCAN, PBEsol, RPBE and optB86b-vdW put it from 2.67 to 2.93 eV, a spread of 9% of r²SCAN's value.", "in r²SCAN": {"form": "The guest is on a site of Si, 0.03 Å from its centre. An atom of Si lies off the sites, 2.25 Å from the guest.", "guest's nearest atoms' distances, Å": {"Si": [2.25, 2.37, 2.37], "Ti": [2.65, 2.65, 2.73, 2.81, 2.88, 2.88, 2.88]}, "guest's Bader charge, e": -2.34, "guest's Bader volume, Å³": 23.3, "guest's moment, μB": 0.0, "relaxation volume, Å³": 23.8, "atoms around the guest (x y z from it, Å)": "Si -1.05 0.00 1.99; Si -0.57 1.83 -1.39; Si -0.57 -1.83 -1.39; Ti 1.89 -1.85 -0.04; Ti 1.89 1.85 -0.04; Ti 0.85 0.00 -2.60; Ti -2.46 0.00 -1.36; Ti -1.56 2.14 1.14; Ti -1.56 -2.14 1.14; Ti 1.22 0.00 2.61; Si -3.29 0.00 1.08; Si 3.31 0.00 1.07", "strain energy of the fixed cell, eV": 0.19}}}, "compared": {"Ti-rich": {"lowest of these sites": {"r²SCAN": "Si site", "PBEsol": "Si site", "RPBE": "Si site", "optB86b-vdW": "Si site"}, "each route's highest saddle over the guest on its lowest site, eV": {"as an interstitial": {"r²SCAN": 5.92, "PBEsol": 5.75, "RPBE": 5.52, "optB86b-vdW": 5.63}, "by Ti vacancies": {"r²SCAN": 9.39, "PBEsol": 9.16, "RPBE": 8.58, "optB86b-vdW": 8.91}, "by Si vacancies": {"r²SCAN": 4.12, "PBEsol": 4.1, "RPBE": 3.76, "optB86b-vdW": 3.96}}, "lowest of these routes": {"r²SCAN": "by Si vacancies", "PBEsol": "by Si vacancies", "RPBE": "by Si vacancies", "optB86b-vdW": "by Si vacancies"}}, "Si-rich": {"lowest of these sites": {"r²SCAN": "Si site", "PBEsol": "Ti site", "RPBE": "Ti site", "optB86b-vdW": "Ti site"}, "each route's highest saddle over the guest on its lowest site, eV": {"as an interstitial": {"r²SCAN": 4.32, "PBEsol": 4.53, "RPBE": 4.08, "optB86b-vdW": 4.21}, "by Ti vacancies": {"r²SCAN": 4.56, "PBEsol": 4.52, "RPBE": 4.19, "optB86b-vdW": 4.4}, "by Si vacancies": {"r²SCAN": 5.73, "PBEsol": 6.3, "RPBE": 5.28, "optB86b-vdW": 5.64}}, "lowest of these routes": {"r²SCAN": "as an interstitial", "PBEsol": "by Ti vacancies", "RPBE": "as an interstitial", "optB86b-vdW": "as an interstitial"}}}, "notes_on_the_results": {"doubts": ["The route by Si vacancies has doubts, which its own record lists."]}, "run_times": ["r²SCAN relaxation of the perfect supercell, in our DFT code (96 atoms): 67 s on 16 vCPUs (AMD EPYC).", "r²SCAN single points at the full cutoff, on the fine mesh with a search for lower electronic states, and on the coarse mesh, in our DFT code, 7 runs (96 to 97 atoms): 29 to 45 s each on one H100.", "single points in PBEsol, RPBE, optB86b-vdW, in our DFT code, 4 runs (96 to 97 atoms): 10 to 22 s each on one H100.", "relaxations of a reference crystal or molecule in each functional, in our DFT code, 8 runs (1 to 8 atoms): 11 to 177 s each on 8 vCPUs (AMD EPYC, AMD EPYC 9755, Intel Xeon Platinum 8259CL).", "a search for single sites' forms with the learned potential PET-MAD-S 1.6, which only proposes structures, 2 runs (96 atoms): 45 to 69 s each on 4 vCPUs (Intel Xeon).", "r²SCAN relaxations of one site, in our DFT code, 2 runs (96 atoms): 68 to 83 s each on 8 vCPUs (AMD EPYC 9755).", "a search for forms and paths with the learned potential PET-MAD-S 1.6, which only proposes structures (97 atoms): 737 s on 8 vCPUs (Intel Xeon).", "a stretch of the search for the lowest path, which is many r²SCAN relaxations and elastic bands, in our DFT code (97 atoms): 106 s on one H100."]}